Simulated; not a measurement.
{"formula": "AsS2", "space_group": "P2_1", "property": "surface energy and band edges", "of": {"face": "(2 1 -2)", "terminations": ["S (out of AsS2), with S at 0.22 Å, half a plane of As4S6 at 0.52 Å, S at 0.72 Å and As2S2 at 1.13 Å beneath it as cut", "2 S, with half a plane of As4S6 at 0.39 Å, S at 0.76 Å, AsS (out of AsS2) at 0.90 Å and AsS at 1.15 Å beneath it as cut"]}, "method": {"name": "r²SCAN+rVV10 on a slab, with HSE06 for the band edges that are marked so", "program": "our DFT code", "known_error": "In our tests on ten faces, ionisation energies were on average 0.4 eV off in HSE06 and 0.8 in r²SCAN, and up to 1.1 and 1.7 too low (MgO), and seven faces' affinities 0.3 and 0.4 eV off on average, and up to 0.9 and 1.2; the surface energy is untested."}, "notes": ["Layers, chains or molecules can stay where the learned potential left them, with forces under the limit, so the outer atoms' moves are unsure.", "The cut isn't flat, but goes round some atoms.", "The cut breaks no bond between nearest neighbours.", "The slab's two sides differ, so its energy and stress are their means, and any pair of numbers is in the order of the terminations.", "The slab is bare and stoichiometric. A learned potential (PET-OMat) chose its cut and starting positions, from which r²SCAN+rVV10 relaxed it, with its middle held. A reconstruction may have been missed.", "The remaining notes are on the crystal's structure and ground state.", "The gap in r²SCAN+rVV10 is typically 20 to 30% too narrow, by our tests."], "caution": "The crystal's structure or ground state is in some doubt; see the notes after the results.", "values": {"mean_surface_energy_J_per_m2": 0.23, "ionisation_energy_eV": [5.74, 5.78], "electron_affinity_eV": [4.3, 4.34], "ionisation_energy_hse06_eV": [6.04, 6.08], "electron_affinity_hse06_eV": [3.99, 4.02], "mean_tensile_surface_stress_averaged_over_directions_N_per_m": 0.0, "outer_atoms_move_out_from_slab_middle_A": [{"S": 0.0}, {"S": 0.06}]}, "structure": {"cell": {"a": 7.154, "b": 10.007, "c": 7.923, "beta": 106.17}, "sites": [["As", "2a", 0.0354, 0, 0.3759], ["As", "2a", 0.1107, 0.5092, 0.1562], ["As", "2a", 0.2676, 0.2839, 0.9375], ["As", "2a", 0.4055, 0.2906, 0.4684], ["S", "2a", 0.051, 0.2848, 0.6595], ["S", "2a", 0.0532, 0.2877, 0.1117], ["S", "2a", 0.237, 0.9742, 0.6591], ["S", "2a", 0.2692, 0.0007, 0.2194], ["S", "2a", 0.3186, 0.5055, 0.9783], ["S", "2a", 0.3191, 0.5065, 0.4359], ["S", "2a", 0.3616, 0.7884, 0.6858], ["S", "2a", 0.3956, 0.8155, 0.2457]], "relaxed_in": "r²SCAN+rVV10", "starting_structure": "a calculated one from the Materials Project", "slab": {"atoms": 144, "thickness_A": 17.2, "surface_cell": {"a": 9.08, "b": 21.25, "gamma": 100.6}}}, "ground_state": {"method": "r²SCAN+rVV10", "program": "our DFT code", "energy_above_hull_meV_per_atom": 19, "magnetic_order": "none"}, "notes_on_the_results": {"notes": ["The remaining notes are on the crystal's structure and ground state.", "Only estimates put some other structures of this formula higher, so one may still be lower. They rest partly on a stored DFT result in ABINIT's r²SCAN, shifted by a fit to the scale of our DFT code's r²SCAN+rVV10, and partly on a structure that a learned potential relaxed, and DFT didn't."]}, "run_times": {"this_property": ["The learned potential PET-OMat, first guess at the structure, which DFT may not use (24 atoms): 12 s on 4 vCPUs (AMD EPYC).", "The learned potential PET-OMat, screening and relaxations of candidate slabs, 5 runs: from 68 s (at most 128 atoms, 1 face) to 4.5 min (at most 128 atoms, 14 faces) on 16 vCPUs, summing to 13 min.", "Our DFT code, r²SCAN+rVV10 single point, 20 runs: from 8 s (24 atoms, 3×3×3 k-mesh) to 8.2 min (96 atoms, 6 k-points, cell with vacuum) on 16 vCPUs, summing to 55 min.", "Our DFT code, r²SCAN+rVV10 single point (96 atoms, 30 k-points, cell with vacuum): 17 min on 32 vCPUs (Intel Xeon).", "Our DFT code, r²SCAN+rVV10 relaxation in a fixed cell, 8 runs (cell with vacuum): from 4.7 min (72 atoms, 4 k-points, 5 steps) to 20 min (96 atoms, 4 k-points, 12 steps) on 16 vCPUs, summing to 91 min.", "Our DFT code, r²SCAN+rVV10 single point with band energies, 5 runs: from 12 s (24 atoms, 36 k-points, bands at 1 k-point) to 32 min (144 atoms, 3 k-points, bands at 10 k-points, cell with vacuum) on 16 vCPUs (AMD EPYC), summing to 54 min.", "Our DFT code, r²SCAN+rVV10 single point with band energies (24 atoms, 12 k-points, bands at 1 k-point): 22 s on 4 vCPUs (AMD EPYC).", "Our DFT code, HSE06 single point, 2 runs: 4.7 min (24 atoms, 36 k-points) and 51 min (96 atoms, 2 k-points, cell with vacuum) on 32 vCPUs.", "Our DFT code, HSE06 single point, 2 runs (cell with vacuum): 11 min (72 atoms, 2 k-points) and 40 min (48 atoms, 4 k-points) on 16 vCPUs (AMD EPYC).", "Together these used 109 vCPU-hours.", "These runs were for 5 cuts of its faces together."]}}